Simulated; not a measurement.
{"formula": "As2Se3", "space_group": "P2_1/c", "property": "a dopant's or impurity's charge states, levels and formation energy", "of": {"defect": "interstitial Ag"}, "series": ["Guests between the atoms in As2Se3 (P2_1/c)", "Ag between the atoms in different crystals"], "results": {"r²SCAN+rVV10": {"method": {"name": "r²SCAN+rVV10 supercell at one k-point, searched from several starting structures in PBEsol, with more supplied afterwards, corrected for its size, and set against HSE06's band edges, with the energies of the states that are stable or nearly so from a larger supercell of 120 atoms at four k-points", "program": "VASP 6.6.1 for the supercells and the alignment of the band edges, and our DFT code for the host's permittivities, gap in HSE06 and competing phases, with our own scripts for the search, the relaxations and the size correction", "known_error": "As it's run here, against 10 measured levels of interstitials (all in Si or Ge), this method was 0.08 eV off on average, or 7% of the gap (18% at worst), where guessing mid-gap is 27% off. Any that it didn't find in the gap (2) count as at its edge. That passed our mark. As it's run here, against 33 measured levels of 4d and 5d metals on a site (21 in Si or Ge), this method was 0.18 eV off on average, or 14% of the gap (35% at worst), and mostly too high, where guessing mid-gap is 26% off. Any that it didn't find in the gap (5) count as at its edge. That passed our mark. The tests of the method as it's run here weren't blind: the calculation, and our rules for which values count, were refined after results on those cases had been seen, though nothing was fitted to them. Formation energies were checked only for 8 interstitial 3d metals in Si, and were 0.43 eV (16%) from measured ones on average, and mostly too low.", "formation_energies": "They are VASP's, all lowered by 0.02 eV, which is our DFT code's difference from it on single points at a charge of +1, each with its own elements. That is because VASP's PAW files here are lighter."}, "values": {"host_band_gap_in_HSE06_eV": 2.0, "stable_charges": [1, -1, -3], "further_charges_may_be_stable": true, "transition_levels": [{"charges": "+1/-1", "above_valence_band_eV": 1.65, "below_conduction_band_eV": 0.35}, {"charges": "-1/-3", "above_valence_band_eV": 1.68, "below_conduction_band_eV": 0.32}], "formation_energy_with_fermi_level_at_valence_band_top_eV": {"+1": -0.52, "-1": 2.78, "-2": 4.62, "-3": 6.14}, "formation_energy_with_fermi_level_in_mid_gap_eV": 0.48, "growth_for_these_energies": {"favours_the_defect": "most", "chemical_potentials_from_elements_at_0_K_eV": {"Ag": -0.11}, "in_equilibrium_with": ["elemental As", "solid AgAsSe₂ (structure by analogy)"]}, "capture_of_a_carrier": {"check_of_the_relaxation_energy": {"method": "r²SCAN+rVV10 in VASP, on its own structures, corrected for each cell's size", "in_the_first_supercell_at_one_k_point_eV": 0.21, "in_120_atoms_with_four_k_points_eV": 0.18}, "charge_before": -3, "captures": "hole", "zero_phonon_line_eV": 1.52, "relaxation_energy_eV": 0.21, "mean_phonon_energy_meV": null, "huang_rhys_factor": null, "classical_barrier_to_nonradiative_capture_eV": null, "emission_peak_if_radiative_eV": 1.31, "emission_width_at_300_K_eV": null}}, "bader_charges": {"method": "Bader's partition of r²SCAN+rVV10's density in our DFT code, on VASP's structures and spins, in units of e. They are usually much smaller than formal charges.", "by_the_cell's_charge": {"+1": {"guest": 0.39, "nearest_neighbours": [{"element": "Se", "count": 6, "mean_charge": -0.36, "in_the_perfect_crystal": -0.34}]}, "−1": {"guest": 0.24, "nearest_neighbours": [{"element": "As", "count": 1, "mean_charge": 0.33, "in_the_perfect_crystal": 0.55}, {"element": "Se", "count": 4, "mean_charge": -0.39, "in_the_perfect_crystal": -0.37}]}, "−3": {"guest": 0.26, "nearest_neighbours": [{"element": "Se", "count": 3, "mean_charge": -0.48, "in_the_perfect_crystal": -0.36}]}}}, "second_code": {"method": "Our DFT code repeated the stable states in r²SCAN+rVV10 as single points on VASP's structures and spins, with its own PAW files and its own energies of the elements. It then searched each for a lower electronic state, with the spin free and the atoms held. The structures, the band edges, any change in a larger supercell and any hydrogen-like estimate are taken from the first calculation, so those aren't checked.", "levels_above_valence_band": {"(+1/−1)": {"VASP_eV": 1.65, "dft_eV": 1.67, "difference_as_percent_of_the_gap": 0.9}, "(−1/−3)": {"VASP_eV": 1.68, "dft_eV": 1.69, "difference_as_percent_of_the_gap": 0.6}}, "formation_energy_from_the_elements_in_mid_gap": {"VASP_eV": 0.39, "dft_eV": 0.37, "difference_as_percent": -5.3}, "search_by_charge": {"+1": "It found no state more than 0.05 eV lower.", "−1": "It found no state more than 0.05 eV lower.", "−3": "It found no state more than 0.05 eV lower."}}}, "HSE06": {"method": {"name": "HSE06 supercell at one k-point, with the atoms relaxed from where r²SCAN+rVV10 left them after a search in PBEsol, and from the structures that were supplied afterwards, and corrected for its size, with r²SCAN+rVV10's changes of energy in a larger supercell of 120 atoms at four k-points", "program": "Our DFT code, after the semilocal runs in VASP 6.6.1, with our own scripts for the search, the relaxations and the size correction", "known_error": "As it's run here, against 9 measured levels of interstitials (all in Si or Ge), this method was 0.13 eV off on average, or 12% of the gap (28% at worst), where guessing mid-gap is 26% off. Any that it didn't find in the gap (2) count as at its edge. That missed our pass mark, since it lacked over a fifth of the levels. It gave no value for 1 more. As it's run here, against 33 measured levels of 4d and 5d metals on a site (21 in Si or Ge), this method was 0.12 eV off on average, or 10% of the gap (32% at worst), and mostly too high, where guessing mid-gap is 26% off. Any that it didn't find in the gap (6) count as at its edge. That passed our mark. The tests of the method as it's run here weren't blind: the calculation, and our rules for which values count, were refined after results on those cases had been seen, though nothing was fitted to them."}, "values": {"host_band_gap_eV": 2.04, "stable_charges": [1, -1, -3], "further_charges_may_be_stable": true, "transition_levels": [{"charges": "+1/-1", "above_valence_band_eV": 1.76}, {"charges": "-1/-3", "above_valence_band_eV": 1.77, "below_conduction_band_eV": 0.27}]}}, "DD-RSH-CAM": {"method": {"name": "DD-RSH-CAM supercell at one k-point, with the atoms relaxed from where r²SCAN+rVV10 left them after a search in PBEsol, and from the structures that were supplied afterwards, and corrected for its size, with r²SCAN+rVV10's changes of energy in a larger supercell of 120 atoms at four k-points", "program": "Our DFT code, after the semilocal runs in VASP 6.6.1, with our own scripts for the search, the relaxations and the size correction", "known_error": "As it's run here, against 9 measured levels of interstitials (all in Si or Ge), this method was 0.23 eV off on average, or 20% of the gap (54% at worst), and mostly too high, where guessing mid-gap is 26% off. Any that it didn't find in the gap (2) count as at its edge. That missed our pass mark, since it lacked over a fifth of the levels. It gave no value for 1 more. As it's run here, against 31 measured levels of 4d and 5d metals on a site (21 in Si or Ge), this method was 0.17 eV off on average, or 13% of the gap (32% at worst), and mostly too high, where guessing mid-gap is 25% off. Any that it didn't find in the gap (6) count as at its edge. That passed our mark. It gave no value for 2 more. The tests of the method as it's run here weren't blind: the calculation, and our rules for which values count, were refined after results on those cases had been seen, though nothing was fitted to them."}, "values": {"host_band_gap_eV": 2.16, "stable_charges": [1, -1, -3], "further_charges_may_be_stable": true, "transition_levels": [{"charges": "+1/-1", "above_valence_band_eV": 1.84, "below_conduction_band_eV": 0.31}, {"charges": "-1/-3", "above_valence_band_eV": 1.85, "below_conduction_band_eV": 0.31}]}}}, "formation_energy_from_the_elements_in_mid_gap": {"about": "The guest comes from its element at 0 K, and any atom that it replaces returns to its own, so no compound limits their chemical potentials. The Fermi level is in the middle of HSE06's gap, and each method has its own lowest charge there. The elements have r²SCAN's structures and magnetic orders in each method, but for weak moments and moves worth under 0.05 eV, and any change that r²SCAN found in a larger supercell is added in each. Unless it's noted otherwise, the r²SCAN and rev-vdW-DF2 values are VASP's, shifted by our DFT code's difference from it on single points in r²SCAN. The HSE06 value comes from the same code and supercells as its levels, with no dispersion forces. The rev-vdW-DF2 value comes from single points in VASP on r²SCAN's structures and spins, at each charge within 0.5 eV of the lowest in r²SCAN. HSE06's and rev-vdW-DF2's formation energies haven't been checked against measurements.", "r²SCAN+rVV10": {"program": "VASP, shifted towards our DFT code", "charge": 1, "energy_eV": 0.37}, "HSE06": {"program": "our DFT code", "charge": 1, "energy_eV": 0.35, "by_charge_with_fermi_level_at_valence_band_top_eV": {"+1": -0.67, "−1": 2.84, "−3": 6.39}}, "rev-vdW-DF2": {"program": "VASP, shifted towards our DFT code", "charge": 1}}, "explaining_quantities": {"about": "These are for the first supercell, and the charges that came out stable, except those whose energy is only an estimate. Each functional relaxes from the last one's structure, and stops once it's predicted to gain under 8 meV more (16 in r²SCAN, after its first step), so distances may be a few hundredths of an Å off its own minimum, or still the last one's. One k-point can split bonds that should be equal, by as much as 6% for a soft centre in a narrow gap, and so a splitting of that size doesn't show a real distortion. A guest's move off its site may be false too. Orbitals are Kohn–Sham ones at the supercell's one k-point, which misses the band edges, and count from that functional's own valence-band top with no correction for the cell's charge, so they aren't transition levels. The nearest atoms needn't all be bonded.", "host_band_edges_on_r²SCAN+rVV10's_structure_with_the_mean_potentials_aligned": {"r²SCAN+rVV10": {"valence_band_top_eV": 0.0, "conduction_band_bottom_eV": 1.48}, "HSE06": {"valence_band_top_eV": -0.25, "conduction_band_bottom_eV": 1.75}}, "host_static_permittivity_in_r²SCAN_principal_values": [7.4, 12.0, 14.9], "r²SCAN+rVV10": {"moments_and_shares": "within VASP's atomic spheres", "by_charge": {"+1": {"nearest_atoms_Å": {"Se": [2.7, 2.71, 2.71, 2.72, 2.91, 2.92]}, "largest_move_of_a_host_atom_Å": 0.26, "the_cell's_moment_μB": 0, "highest_filled_orbital": {"eV": 0.1, "percent_on_the_guest": 20}, "lowest_empty_orbital": {"eV": 1.56, "percent_on_the_guest": 1}}, "-1": {"nearest_atoms_Å": {"As": [2.49], "Se": [2.56, 2.81, 2.91, 3.01]}, "largest_move_of_a_host_atom_Å": 0.85, "the_cell's_moment_μB": 0, "highest_filled_orbital": {"eV": 0.84, "percent_on_the_guest": 8}, "lowest_empty_orbital": {"eV": 1.49, "percent_on_the_guest": 1}}, "-3": {"nearest_atoms_Å": {"Se": [2.53, 2.54, 2.57], "As": [3.23]}, "largest_move_of_a_host_atom_Å": 3.07, "the_cell's_moment_μB": 0, "highest_filled_orbital": {"eV": 0.64, "percent_on_the_guest": 16}, "lowest_empty_orbital": {"eV": 1.58, "percent_on_the_guest": 1}}}}, "HSE06": {"moments_and_shares": "Hirshfeld's and Voronoi's, in our DFT code", "by_charge": {"+1": {"nearest_atoms_Å": {"Se": [2.71, 2.72, 2.73, 2.74, 2.91, 2.92]}, "the_cell's_moment_μB": 0, "highest_filled_orbital": {"eV": 0.03, "percent_on_the_guest": 10}, "lowest_empty_orbital": {"eV": 2.12, "percent_on_the_guest": 1}}, "-1": {"nearest_atoms_Å": {"As": [2.52], "Se": [2.53, 2.82, 2.93, 3.02]}, "largest_move_of_a_host_atom_Å": 0.89, "the_cell's_moment_μB": 0, "highest_filled_orbital": {"eV": 1.03, "percent_on_the_guest": 7}, "lowest_empty_orbital": {"eV": 2.07, "percent_on_the_guest": 1}}, "-3": {"nearest_atoms_Å": {"Se": [2.54, 2.56, 2.59], "As": [3.28]}, "largest_move_of_a_host_atom_Å": 3.08, "the_cell's_moment_μB": 0, "highest_filled_orbital": {"eV": 0.74, "percent_on_the_guest": 10}, "lowest_empty_orbital": {"eV": 2.16, "percent_on_the_guest": 0}}}}, "DD-RSH-CAM": {"moments_and_shares": "Hirshfeld's and Voronoi's, in our DFT code", "by_charge": {"+1": {"nearest_atoms_Å": {"Se": [2.73, 2.74, 2.75, 2.76, 2.93, 2.93]}, "the_cell's_moment_μB": 0, "highest_filled_orbital": {"eV": -0.04, "percent_on_the_guest": 6}, "lowest_empty_orbital": {"eV": 2.27, "percent_on_the_guest": 1}}, "-1": {"nearest_atoms_Å": {"As": [2.54], "Se": [2.56, 2.83, 2.93, 3.03]}, "largest_move_of_a_host_atom_Å": 0.88, "the_cell's_moment_μB": 0, "highest_filled_orbital": {"eV": 1.04, "percent_on_the_guest": 7}, "lowest_empty_orbital": {"eV": 2.21, "percent_on_the_guest": 1}}, "-3": {"nearest_atoms_Å": {"Se": [2.56, 2.58, 2.61], "As": [3.28]}, "largest_move_of_a_host_atom_Å": 3.09, "the_cell's_moment_μB": 0, "highest_filled_orbital": {"eV": 0.7, "percent_on_the_guest": 7}, "lowest_empty_orbital": {"eV": 2.29, "percent_on_the_guest": 0}}}}}, "structure": {"host": {"relaxed_in": "r²SCAN+rVV10", "relaxed_by": "our DFT code", "cell": {"a": 4.322, "b": 9.996, "c": 12.807, "beta": 109.2}, "sites": [["As", "4e", 0.108, 0.1757, 0.4892], ["As", "4e", 0.3747, 0.1973, 0.7645], ["Se", "4e", 0.1281, 0.6193, 0.5974], ["Se", "4e", 0.3178, 0.0911, 0.3468], ["Se", "4e", 0.4401, 0.702, 0.3782]], "starting_structure": "a measured one from the Crystallography Open Database"}, "defect_in_r²SCAN+rVV10": {"supercell_vectors_Å": [[0.0, 9.996, 0.0], [0.104, 0.0, 12.094], [12.967, 0.0, 0.006]], "the_16_nearest_atoms_from_the_guest_by_charge_Å": {"+1": [["Se", -2.06, -1.17, 1.29], ["Se", 0.24, -2.26, -1.47], ["Se", 2.05, 1.2, -1.3], ["Se", -0.24, 2.29, 1.44], ["Se", 2.36, -1.26, 1.15], ["Se", -2.34, 1.28, -1.18], ["As", -0.42, -1.96, 2.94], ["As", 0.42, 2.0, -2.96], ["As", 1.69, -3.36, 0.21], ["As", -1.69, 3.39, -0.23], ["As", -2.69, -3.22, 0.16], ["As", 2.69, 3.24, -0.18], ["Se", 0.12, -4.07, 1.93], ["Se", -0.13, 4.11, -1.94], ["Se", 2.05, 0.93, 4.12], ["Se", -2.05, -0.91, -4.13]], "-1": [["As", 1.26, -2.12, 0.36], ["Se", -1.93, 1.2, -1.18], ["Se", 0.59, 2.12, 1.75], ["Se", -1.59, -1.23, 2.1], ["Se", 2.62, 1.1, -1.01], ["As", -0.19, 2.07, -2.75], ["As", 1.27, -1.46, -2.87], ["Se", 2.62, -1.07, 1.99], ["Se", -1.9, -2.88, -1.33], ["As", 1.99, 3.19, 0.07], ["As", -3.22, -1.9, 0.45], ["As", -2.37, 3.25, 0.05], ["Se", 2.7, -2.76, -1.46], ["Se", 0.42, 4.05, -1.56], ["Se", -3.68, 2.15, 1.78], ["As", -3.31, -1.63, -2.9]], "-3": [["Se", -1.7, 0.77, -1.7], ["Se", 1.16, 1.86, 1.29], ["Se", 0.18, -1.91, 1.71], ["As", -0.22, -0.29, -3.21], ["Se", 2.87, 0.64, -1.44], ["As", -2.2, -1.97, 1.69], ["As", -2.21, 0.25, 2.79], ["As", 2.47, 0.9, 2.92], ["Se", 3.17, -1.26, 1.95], ["Se", 0.45, 3.71, -1.29], ["Se", -3.62, 1.43, 1.2], ["As", 0.91, -4.1, -0.25], ["Se", -1.71, -3.32, -1.95], ["As", -4.33, -0.52, 0.0], ["As", 4.45, -0.45, 0.11], ["Se", 2.51, -3.19, -1.94]]}}}, "notes": {"on all the methods": ["Charges from +3 to −3 were calculated, in a supercell of 60 atoms whose images lie 10.0 Å apart. There, at one mean-value k-point, away from Γ, VASP relaxed 152 defect structures with PBEsol, and then, with r²SCAN+rVV10, the best at each charge that the defect held. A relaxation stops, often at its first step in the second functional, once it is predicted to gain under 4 meV more in the first or 8 meV in the second (16 after its first step), and that gain is counted. One that runs out of steps may have up to 50 meV left. The size correction (after Kumagai and Oba) uses a static permittivity of 7.4 to 14.9 by axis. Of the structures in PBEsol, 84 began from random places, at charges of +3, +2, +1 and −1, and 27 of these came to no usable end. An earlier best structure at each such charge was also relaxed further in PBEsol, towards a tolerance of 0.2 meV. Where PBEsol left other forms near the best there, the lowest few were relaxed in r²SCAN+rVV10 too. Last, two in PBEsol began from the best structure of a nearby charge. That stage found no clearly lower state that is counted. Since the first supercell's size can decide between close structures, two more of them, at a charge of −1, were relaxed in r²SCAN+rVV10 in a larger one too. No clearly lower state came of that. After all that, two more structures were supplied, since other runs of ours suggested a lower state or a further stable charge. At −2 and −3 there were two that we had reached by relaxations, at this charge or others, from a starting structure with the guest in a host atom's place and that atom beside it. Each was relaxed in r²SCAN+rVV10 in the first supercell and, if it was sound there, in the larger one, which decides. At −2 and −3 it gave the only state that the defect holds by itself in r²SCAN+rVV10. This study's search in PBEsol hadn't reached −2 and −3. Each form that we had reached so was also tried in PBEsol at any nearby charge where it seemed promising, and only the best were supplied.", "But for what was supplied, only its likeliest places and some random ones were calculated, so a lower one may have been missed.", "A guest that takes a host atom's site, and leaves that atom between the others, can count as this defect too, but the search often misses such forms. The values aren't compared with those of the two as separate defects, which may cost less.", "At a charge of −3 it has in effect taken one As's site in the first supercell, so the atom without a site is the host's.", "Only the nearest neighbours are listed, so longer bonds may be left out.", "Every value leaves out spin–orbit coupling, which in r²SCAN+rVV10 hardly changes the host's gap.", "The host was relaxed with its symmetry kept. On a coarser k-mesh that both codes took, VASP's gap with the supercell's PAW files differs from our DFT code's in HSE06 by −0.006 eV (−0.3%), and in DD-RSH-CAM by +0.011 eV (+0.5%).", "DD-RSH-CAM's share of exact exchange comes from the electronic permittivity in r²SCAN, and wasn't made self-consistent. Fitted to the screening in the random-phase approximation on r²SCAN's bands, its inverse range is 1.20 Å⁻¹.", "The search can still miss a lower structure. In 91 settled defects of a random sample, twelve further random starting structures at each charge that they held lowered the least energy at some Fermi level by over 0.1 eV in 11, in r²SCAN's first supercell. The median of those falls was 0.4 eV (17% of the gap), and the largest 1.9 eV. Counting unstable charges too, 27 of 424 states fell by over 0.1 eV. This record's search had one more round than was tested there, and how often that still misses a structure wasn't measured.", "To scale any error here, 0.1 eV is 5% of this crystal's gap in HSE06. The tests and other runs of ours that the methods' notes cite mostly used earlier builds of the programs."], "on r²SCAN+rVV10": ["Aligned by the mean electrostatic potential, HSE06's valence-band top lies 0.25 eV below r²SCAN+rVV10's, and its conduction-band bottom 0.26 eV above r²SCAN+rVV10's, whose gap is 1.48 eV with the supercell's settings. Unless it is said below, a deep level stays put while those edges move, so its depth changes by that edge's shift.", "With r²SCAN+rVV10, VASP also relaxed the states that are stable or nearly so in a larger supercell, of 120 atoms whose images lie 15.7 Å apart, and corrected them likewise. That changed their energies by +0.04 eV at +2, 0.00 eV at +1, +0.05 eV at −1, +0.02 eV at −2 and −0.05 eV at −3. In that cell they and the perfect crystal were last relaxed with four k-points in place of one, which by itself changed their energies by up to 0.02 eV, except that a state with a trapped or a widely spread carrier kept one, and takes that change from a state without it. The results include those changes, while the structures and the relaxation that follows a capture are the first cell's. Any other charge takes the change of the nearest one that was repeated. Counting from the valence-band top, the first cell alone gave (+1/−1) at 1.62 eV; (−1/−3) at 1.73 eV.", "The level (+1/−1) takes more than one electron at once (negative U), and there the charge 0 lies 0.27 eV higher by a hydrogen-like estimate. The level (−1/−3) takes more than one electron at once (negative U), and there the charge −2 lies 0.16 eV higher.", "At a charge of +1, it has 6 Se at 2.70 to 2.92 Å. At a charge of −1, it has 1 As at 2.49 Å and 4 Se at 2.56 to 3.01 Å, and one Se atom has moved 0.8 Å away from it. At a charge of −3, it has 3 Se at 2.53 to 2.57 Å, and one As atom has moved 3.1 Å away from it.", "From its element at 0 K, whatever else that would form, it costs 0.11 eV less.", "At a charge of −3 the defect can capture a hole from the valence-band top, which frees 1.52 eV. The atoms then rearrange, by 40.7 amu^½ Å in mass-weighted distance, and give 0.21 eV to phonons, so the emission peaks at 1.31 eV. An atom moves by 1.5 Å or more, even to the nearest copy of the final structure. Any error in HSE06's gap passes into these energies. So this capture's relaxation may include a step from one well to another, which one pair of parabolas doesn't describe, and no phonon energy, Huang–Rhys factor, barrier or width is given. This capture is at the level (−2/−3), 1.52 eV above the valence-band top and 0.48 eV below the conduction-band bottom. That isn't among the levels above, since the state at a charge of −2 misses being stable by 0.16 eV where it comes nearest. In that state, with one unpaired electron and 57% of the atoms' spin on one Se, one As and one Ag, it has 3 Se at 2.57 to 2.78 Å and 2 As at 2.60 to 3.12 Å, and one As atom has moved 2.4 Å away from it. This isn't the light of a transition within Ag's own d or f shells, which wasn't calculated. In our tests of an earlier version of this method in GaN, emission peaks were 0.15 to 0.9 eV too low, or 4 to 26% of its gap.", "At a charge of +3 and +1 at least one starting structure didn't settle, or moved atoms too far out for this cell, and is left out. Where Ag has a partly filled d or f shell, its levels are less sure, since r²SCAN misplaces such a shell. The study stops at a charge of −3, though the defect may have room for more electrons. So a level may be missing, and the formation energy too high where the Fermi level is high.", "These numbers aren't settled, and are only for information. With the Fermi level at the valence-band top, the formation energy came out at −0.28 eV at a charge of +2.", "With the Fermi level less than 0.52 eV above the valence-band top its energy is below zero, so it would form until it had pushed the Fermi level back.", "At a charge of +3, where it isn't stable, the last carriers may be the band's own, which only so small a cell holds near the defect.", "The chemical potentials rest on energies at 0 K in r²SCAN+rVV10, by our DFT code, of the elements, the host and any competing phases, each relaxed within its symmetry and searched for lower magnetic states in small cells. Those phases were picked from lists of known and predicted crystals by earlier calculations and learned potentials' estimates, so one may have been missed. Unmeasured cells that seem to be only the host with a little of the guest weren't counted."], "on HSE06": ["Our DFT code then relaxed the perfect cell and six of the defect's structures in HSE06, on the same lattice but without dispersion forces. The perfect cell's atoms moved by up to 0.03 Å, which gained 0.11 eV, and the defect's structures were given the same moves beforehand. The valence-band top and the gap of 2.04 eV are HSE06's by our DFT code for the crystal's own cell, whose atoms were relaxed likewise, but on a k-mesh and with its symmetry kept. That widened the gap by 0.04 eV.", "At each structure's end our DFT code searched for a lower electronic state, with the net spin free. The atoms were held in that search, so it can miss a state that is lower only once they have moved. For the states that count it found none more than 0.03 eV lower.", "Last, this hybrid relaxed the defect straight from each supplied structure. At −2 and −3 that gave the state that counts, whose gain on relaxing is from there.", "With r²SCAN+rVV10, VASP also relaxed the states that are stable or nearly so in a larger supercell, of 120 atoms whose images lie 15.7 Å apart, and corrected them likewise. That changed their energies by +0.04 eV at +2, 0.00 eV at +1, +0.05 eV at −1, +0.02 eV at −2 and −0.05 eV at −3. In that cell they and the perfect crystal were last relaxed with four k-points in place of one, which by itself changed their energies by up to 0.02 eV, except that a state with a trapped or a widely spread carrier kept one, and takes that change from a state without it. HSE06 wasn't run in that cell, and its energies at those charges are given the same changes. Any other charge takes the change of the nearest one that was repeated.", "As the Fermi level rises through the gap, the defect's charge goes from +1 to −1, then −3. (+1/−1) lies 1.76 eV above the valence-band top and 0.28 eV below the conduction-band bottom. It takes more than one electron at once (negative U), and there the charge 0 lies 0.20 eV higher by a hydrogen-like estimate. (−1/−3) lies 1.77 eV above the valence-band top and 0.27 eV below the conduction-band bottom. It takes more than one electron at once (negative U), and there the charge −2 lies 0.18 eV higher.", "Counting from the valence-band top, the study from r²SCAN+rVV10's energies, in HSE06's gap of 2.00 eV on r²SCAN's structure, has (+1/−1) at 1.65 eV; (−1/−3) at 1.68 eV.", "At a charge of +1, it has 6 Se at 2.71 to 2.92 Å. At a charge of −1, it has 1 As at 2.52 Å and 4 Se at 2.53 to 3.02 Å, and one Se atom has moved 0.9 Å away from it. At a charge of −3, it has 3 Se at 2.54 to 2.59 Å, and one As atom has moved 3.1 Å away from it.", "The defect's own relaxation in HSE06 gained 0.02 eV at +3, 0.01 eV at +2, 0.01 eV at +1, 0.04 eV at −1, 0.03 eV at −2 and 0.04 eV at −3.", "The following capture's numbers are only for information, and aren't settled, since one of its two states isn't counted as stable. At a charge of −3 the defect can capture a hole from the valence-band top, which frees 1.59 eV. The atoms then rearrange, by 40.9 amu^½ Å in mass-weighted distance, and give 0.28 eV to phonons, so the emission peaks at 1.31 eV. An atom moves by 1.5 Å or more, even to the nearest copy of the final structure. Any error in HSE06's gap passes into these energies. So this capture's relaxation may include a step from one well to another, which one pair of parabolas doesn't describe, and no phonon energy, Huang–Rhys factor, barrier or width is given. This capture is at the level (−2/−3), 1.59 eV above the valence-band top and 0.45 eV below the conduction-band bottom. That isn't among the levels above, since the state at a charge of −2 misses being stable by 0.18 eV where it comes nearest. In that state, with one unpaired electron and 50% of the atoms' spin on one Se and one As, it has 3 Se at 2.57 to 2.79 Å and 1 As at 2.61 Å, and one As atom has moved 2.4 Å away from it.", "At a charge of +3 and +1 at least one starting structure didn't settle, or moved atoms too far out for this cell, and is left out. Where Ag has a partly filled d or f shell, its levels are less sure, since its starting structures and spins come mostly from semilocal functionals, and a hybrid too can misplace such a shell. That near the conduction-band bottom, and at so high a charge, (−1/−3) may not lie in the gap at all, given the error of the correction for the cell's size. The study stops at a charge of −3, though the defect may have room for more electrons. So a level may be missing where the Fermi level is high."], "on DD-RSH-CAM": ["Our DFT code then relaxed the perfect cell and six of the defect's structures in DD-RSH-CAM, on the same lattice but without dispersion forces. The perfect cell's atoms moved by up to 0.03 Å, which gained 0.12 eV, and the defect's structures were given the same moves beforehand. The valence-band top and the gap of 2.16 eV are DD-RSH-CAM's by our DFT code for the crystal's own cell, whose atoms were relaxed likewise, but on a k-mesh and with its symmetry kept. That widened the gap by 0.04 eV. DD-RSH-CAM's share of exact exchange falls from 100% at short range to 11% at long range, which is the inverse of the crystal's electronic permittivity, and is half way between at 0.4 Å.", "At each structure's end our DFT code searched for a lower electronic state, with the net spin free. The atoms were held in that search, so it can miss a state that is lower only once they have moved. For the states that count it found none more than 0.03 eV lower.", "Last, this hybrid relaxed the defect straight from each supplied structure. At −2 and −3 that gave the state that counts, whose gain on relaxing is from there.", "With r²SCAN+rVV10, VASP also relaxed the states that are stable or nearly so in a larger supercell, of 120 atoms whose images lie 15.7 Å apart, and corrected them likewise. That changed their energies by +0.04 eV at +2, 0.00 eV at +1, +0.05 eV at −1, +0.02 eV at −2 and −0.05 eV at −3. In that cell they and the perfect crystal were last relaxed with four k-points in place of one, which by itself changed their energies by up to 0.02 eV, except that a state with a trapped or a widely spread carrier kept one, and takes that change from a state without it. DD-RSH-CAM wasn't run in that cell, and its energies at those charges are given the same changes. Any other charge takes the change of the nearest one that was repeated.", "As the Fermi level rises through the gap, the defect's charge goes from +1 to −1, then −3. (+1/−1) lies 1.84 eV above the valence-band top and 0.31 eV below the conduction-band bottom. It takes more than one electron at once (negative U), and there the charge 0 lies 0.23 eV higher by a hydrogen-like estimate. (−1/−3) lies 1.85 eV above the valence-band top and 0.31 eV below the conduction-band bottom. It takes more than one electron at once (negative U), and there the charge −2 lies 0.21 eV higher.", "Counting from the valence-band top, the study from r²SCAN+rVV10's energies, in HSE06's gap of 2.0 eV, has (+1/−1) at 1.65 eV; (−1/−3) at 1.68 eV. That puts (+1/−1) 0.35 eV and (−1/−3) 0.32 eV below HSE06's conduction-band bottom.", "At a charge of +1, it has 6 Se at 2.73 to 2.93 Å. At a charge of −1, it has 1 As at 2.54 Å and 4 Se at 2.56 to 3.03 Å, and one Se atom has moved 0.9 Å away from it. At a charge of −3, it has 3 Se at 2.56 to 2.61 Å, and one As atom has moved 3.1 Å away from it.", "The defect's own relaxation in DD-RSH-CAM gained 0.03 eV at +3, 0.02 eV at +2, 0.02 eV at +1, 0.04 eV at −1, 0.04 eV at −2 and 0.05 eV at −3.", "The following capture's numbers are only for information, and aren't settled, since one of its two states isn't counted as stable. At a charge of −3 the defect can capture a hole from the valence-band top, which frees 1.63 eV. The atoms then rearrange, by 41.1 amu^½ Å in mass-weighted distance, and give 0.29 eV to phonons, so the emission peaks at 1.35 eV. An atom moves by 1.5 Å or more, even to the nearest copy of the final structure. Any error in DD-RSH-CAM's gap passes into these energies. So this capture's relaxation may include a step from one well to another, which one pair of parabolas doesn't describe, and no phonon energy, Huang–Rhys factor, barrier or width is given. This capture is at the level (−2/−3), 1.63 eV above the valence-band top and 0.53 eV below the conduction-band bottom. That isn't among the levels above, since the state at a charge of −2 misses being stable by 0.21 eV where it comes nearest. In that state, with one unpaired electron and 52% of the atoms' spin on one Se and one As, it has 3 Se at 2.59 to 2.80 Å and 2 As at 2.64 to 3.15 Å, and one As atom has moved 2.4 Å away from it.", "At a charge of +3 and +1 at least one starting structure didn't settle, or moved atoms too far out for this cell, and is left out. Where Ag has a partly filled d or f shell, its levels are less sure, since its starting structures and spins come mostly from semilocal functionals, and a hybrid too can misplace such a shell. The study stops at a charge of −3, though the defect may have room for more electrons. So a level may be missing where the Fermi level is high."]}, "run_times": ["HSE06 single point, with a search for lower states, in our DFT code (60 atoms): 424 s on 8 vCPUs (Intel Xeon).", "HSE06 relaxation, with a search for lower states, in our DFT code, 5 runs (60 to 61 atoms): 377 to 1,413 s each on 8 vCPUs (AMD EPYC, Intel Xeon).", "HSE06 band edges of the host in our DFT code, 2 runs (20 atoms): 47 to 55 s each on 16 vCPUs (AMD EPYC, Intel Xeon).", "HSE06 relaxation of the host's own cell in our DFT code (20 atoms): 133 s on 8 vCPUs (Intel Xeon).", "DD-RSH-CAM single point, with a search for lower states, in our DFT code (60 atoms): 515 s on 8 vCPUs (AMD EPYC).", "DD-RSH-CAM relaxation, with a search for lower states, in our DFT code, 5 runs (60 to 61 atoms): 548 to 3,324 s each on 8 vCPUs (AMD EPYC, Intel Xeon).", "DD-RSH-CAM band edges of the host in our DFT code, 2 runs (20 atoms): 36 to 51 s each on 16 vCPUs (AMD EPYC).", "DD-RSH-CAM relaxation of the host's own cell in our DFT code (20 atoms): 84 s on 8 vCPUs (AMD EPYC).", "HSE06 relaxation, with a search for lower states, in our DFT code, 3 runs (61 atoms): 17 to 24 s each on one H100.", "HSE06 single point, with a search for lower states, in our DFT code (61 atoms): 16 s on one H100.", "DD-RSH-CAM relaxation, with a search for lower states, in our DFT code, 3 runs (61 atoms): 25 to 36 s each on one H100.", "DD-RSH-CAM single point, with a search for lower states, in our DFT code (61 atoms): 24 s on one H100.", "HSE06 single point of a reference in our DFT code (1 atoms): 9 s on 8 vCPUs (AMD EPYC).", "r²SCAN+rVV10 single point, with a search for lower states, in our DFT code, 4 runs (60 to 61 atoms): 83 to 129 s each on 8 vCPUs (AMD EPYC, AMD EPYC 9755, Intel Xeon).", "r²SCAN+rVV10 single point of a reference in our DFT code (1 atoms): 4 s on 8 vCPUs (AMD EPYC)."]}